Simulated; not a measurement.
{"formula": "HoH2Br", "space_group": "R-3m", "property": "band gap", "method": {"name": "HSE06, without phonons or spin–orbit coupling", "program": "our DFT code", "known_error": "In our tests on six semiconductors with 4f electrons in the core, HSE06's gap was narrower than the measured one, mostly an edge of absorption, by 0.35 eV on average and by up to 0.6."}, "notes": ["HSE06's band edges were sought on its k-mesh, at points where the ground state's bands lie at or near their edges, and where its own levels pointed to a narrower gap. So a place that symmetry doesn't fix is usually taken from those bands, and is only rough.", "Real 4f levels can lie within the gap, and absorb light below it.", "Coordinates of k are in the reciprocal axes of the conventional cell.", "The remaining notes are on the crystal's structure and ground state.", "Ho is calculated as trivalent, with its 4f electrons held in the core, so their moment and levels are left out. Its PAW file is pslibrary's, regenerated with an added f projector that was set by agreement with VASP."], "values": {"band_gap_eV": 2.39, "gap_type": "indirect", "valence_top_at": "Γ", "conduction_bottom_at": "near k = (0.1, 0.1, 0)", "least_direct_gap_eV": 2.73, "least_direct_gap_at": "Γ"}, "structure": {"cell": {"a": 3.706, "c": 30.67}, "sites": [["Ho", "6c", 0, 0, 0.1152], ["H", "6c", 0, 0, 0.1865], ["H", "6c", 0, 0, 0.4548], ["Br", "6c", 0, 0, 0.281]], "relaxed_in": "r²SCAN+rVV10", "starting_structure": "a calculated one, made by putting other elements into a structure from the Materials Project or the Crystallography Open Database and relaxing it with the learned potential PET-OMat"}, "ground_state": {"method": "r²SCAN+rVV10", "program": "our DFT code", "energy_above_hull_meV_per_atom": 0, "band_gap_eV": 2.0, "magnetic_order_without_4f_moments": "none"}, "run_times": {"this_property": ["Our DFT code, HSE06 single point with band energies (8 atoms, 100 k-points, bands at 2 k-points): 29 s on 16 vCPUs (Intel Xeon)."]}}